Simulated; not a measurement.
{"material": "amorphous Ti₀.₇Hf₀.₃O₁.₇₁N₀.₁₉ on InGaP₂", "family": "amorphous insulators on silicon, germanium and other cubic channels", "design": {"channel": "InGaP2", "host": "Ti", "guest": "Hf", "share": 0.3, "nitrogen": 0.1}, "what": "one cell of amorphous Ti₀.₇Hf₀.₃O₁.₇₁N₀.₁₉", "formula": "Hf11Ti25N6O63", "method": "Quenched from the melt with the learned potential PET-MAD, which also gave the vibrations, and relaxed with its cell in r²SCAN (our DFT code). The gap with vibrations is from one snapshot, so its difference from the gap at rest is noisy. A gap is at Γ. It passes over one filled level for every 20 anions, and up to as many empty ones that are spread over fewer than ten atoms. Our DFT code is version 0.2.0, and VASP is version 6.6.1, in our patched build r10. PET-MAD gives forces in two ways, as the gradient of its energy and by a quicker direct prediction, which needn't agree with it. This cell was quenched with the gradient, and the glasses in the method's own check against measurements with the direct forces. The optical permittivity is from r²SCAN in VASP.", "check_against_measurements": {"summary": "This method failed its check, against internal photoemission from one group on 12 channels and photoemission from seven groups on silicon. Between channels, a change in the insulator's conduction edge over the channel's valence edge was 0.68 eV off (root mean square), where 0.5 was allowed and predicting no change gives 0.70. A change of insulator was 0.69 eV off for electrons, against 0.64, and 0.87 for holes, against 0.92. Without silica, both were about twice as far off as predicting no change. Against internal photoemission, the conduction edges of insulators other than silica lay 0.5 eV too low on silicon, on average, and 0.5 eV too high on germanium. Barriers for holes were 0.7 eV too high on average, and Al₂O₃'s and HfO₂'s on silicon 0.9 to 2.3 eV too high. Nine of the alloy channels weren't compared, SiGe among them. The channel's gap, which the barrier for electrons subtracts, is unchecked, as are the density, the permittivity and the bonds.", "properties": {}}, "caveats": ["By our own rule, a cell is partly crystallised if its cations' strongest Bragg peak is over half a perfect crystal's. Glassy ones have 0.15 to 0.4 of it, and some lie between.", "The hybrid's gaps of these glasses can miss those of real films by about 2 eV either way. Silica's is 9.9 eV against a measured 8.9 (Afanas'ev and Stesmans, 2000)."], "quench_ps": 14.7, "partly_crystallised": false, "density_g_cm3": 5.261, "optical_permittivity_zz": 4.975, "gap_ev": {"r2scan": 2.887, "hse06": 3.941, "dielectric_dependent_pbe0": 4.268, "dielectric_dependent_pbe0_with_vibrations": 3.978}, "cations": {"Hf": {"anions_around": 6.364, "median_bond_angstrom": 2.106}, "Ti": {"anions_around": 5.44, "median_bond_angstrom": 1.949}}, "largest_force_left_ev_angstrom": 0.051, "structure_from_learned_potential": {"lattice_angstrom": [[11.019, 0.0, 0.0], [0.0, 11.019, 0.0], [0.0, 0.0, 11.019]], "sites_fractional": [["Hf", 0.8747, 0.1225, 0.0464], ["O", 0.824, 0.9768, 0.947], ["O", 0.6772, 0.4122, 0.9463], ["Hf", 0.9774, 0.2027, 0.3137], ["O", 0.8702, 0.3362, 0.3615], ["O", 0.3762, 0.2001, 0.3818], ["O", 0.9087, 0.4926, 0.8281], ["Ti", 0.1493, 0.3621, 0.1332], ["O", 0.6644, 0.9297, 0.3564], ["O", 0.9866, 0.6011, 0.374], ["O", 0.4453, 0.272, 0.0407], ["O", 0.993, 0.4131, 0.6057], ["O", 0.0458, 0.9514, 0.4765], ["O", 0.2471, 0.8782, 0.034], ["Ti", 0.532, 0.2587, 0.4243], ["Hf", 0.0866, 0.1972, 0.8692], ["Ti", 0.2408, 0.329, 0.3998], ["O", 0.129, 0.1961, 0.4295], ["Hf", 0.1898, 0.696, 0.0474], ["Ti", 0.3747, 0.5315, 0.1981], ["O", 0.211, 0.5255, 0.1184], ["Hf", 0.0978, 0.0897, 0.582], ["Ti", 0.3511, 0.8751, 0.5779], ["O", 0.8321, 0.7645, 0.1101], ["O", 0.0017, 0.0528, 0.7412], ["O", 0.8525, 0.0825, 0.2334], ["O", 0.9169, 0.1548, 0.5057], ["Ti", 0.9987, 0.4541, 0.4347], ["N", 0.3136, 0.7355, 0.6597], ["O", 0.5167, 0.1888, 0.8074], ["O", 0.7567, 0.3033, 0.6625], ["O", 0.5955, 0.4078, 0.3829], ["Ti", 0.6855, 0.6774, 0.7263], ["Ti", 0.3828, 0.212, 0.2045], ["O", 0.7248, 0.0971, 0.7497], ["Ti", 0.612, 0.3088, 0.0956], ["O", 0.2956, 0.3178, 0.5585], ["N", 0.3165, 0.3709, 0.2405], ["O", 0.085, 0.3689, 0.3021], ["Ti", 0.4114, 0.1412, 0.9369], ["Hf", 0.8606, 0.4089, 0.9997], ["O", 0.909, 0.7972, 0.3681], ["Hf", 0.6666, 0.0617, 0.2276], ["Ti", 0.0752, 0.8563, 0.3534], ["Ti", 0.1732, 0.3943, 0.6329], ["Ti", 0.83, 0.6763, 0.4566], ["O", 0.4276, 0.8986, 0.2541], ["Ti", 0.7734, 0.1483, 0.5791], ["N", 0.2281, 0.7839, 0.43], ["O", 0.5108, 0.9672, 0.6307], ["Ti", 0.6322, 0.8953, 0.5057], ["Ti", 0.1865, 0.0277, 0.1005], ["Ti", 0.8357, 0.4555, 0.668], ["Ti", 0.3756, 0.7621, 0.3358], ["O", 0.6218, 0.9406, 0.1017], ["O", 0.6701, 0.505, 0.7054], ["O", 0.3716, 0.0625, 0.0999], ["O", 0.4764, 0.9802, 0.9055], ["O", 0.1137, 0.9798, 0.2408], ["O", 0.904, 0.7916, 0.8198], ["O", 0.074, 0.7418, 0.1879], ["O", 0.6553, 0.1494, 0.4617], ["O", 0.2279, 0.5234, 0.7149], ["N", 0.5566, 0.2149, 0.2456], ["O", 0.777, 0.966, 0.584], ["O", 0.743, 0.4071, 0.1659], ["O", 0.9422, 0.5362, 0.1038], ["O", 0.3478, 0.7096, 0.1604], ["Ti", 0.5774, 0.3493, 0.7334], ["O", 0.4652, 0.4559, 0.8109], ["O", 0.908, 0.2477, 0.9109], ["O", 0.0943, 0.6641, 0.9005], ["O", 0.8474, 0.6353, 0.6536], ["O", 0.2582, 0.135, 0.8961], ["O", 0.7211, 0.651, 0.8934], ["O", 0.6897, 0.7419, 0.5432], ["O", 0.1278, 0.3441, 0.9706], ["O", 0.8169, 0.5001, 0.4882], ["O", 0.0634, 0.6931, 0.6353], ["O", 0.9642, 0.2734, 0.1348], ["O", 0.4714, 0.8215, 0.4659], ["O", 0.1245, 0.2421, 0.6998], ["O", 0.7623, 0.6203, 0.3085], ["Hf", 0.5584, 0.5653, 0.9422], ["Ti", 0.9835, 0.6556, 0.7824], ["O", 0.3462, 0.6436, 0.9283], ["O", 0.2521, 0.0019, 0.607], ["O", 0.0551, 0.064, 0.0037], ["N", 0.1713, 0.4848, 0.4792], ["Ti", 0.7409, 0.4503, 0.329], ["O", 0.4113, 0.5966, 0.3453], ["Ti", 0.3625, 0.6106, 0.7729], ["Hf", 0.4365, 0.8727, 0.079], ["Ti", 0.1973, 0.654, 0.5566], ["Hf", 0.7191, 0.8218, 0.987], ["N", 0.7005, 0.1787, 0.0605], ["O", 0.508, 0.4986, 0.1054], ["O", 0.6745, 0.8662, 0.7953], ["O", 0.5229, 0.3155, 0.5921], ["Hf", 0.8511, 0.9545, 0.763], ["O", 0.1988, 0.1931, 0.1635], ["O", 0.5535, 0.7398, 0.0191], ["Ti", 0.5764, 0.0176, 0.7732], ["Ti", 0.9218, 0.6682, 0.203], ["O", 0.525, 0.6714, 0.7636]]}, "structure_after_r2scan": {"lattice_angstrom": [[11.158, -0.17, 0.09], [-0.17, 11.057, -0.101], [0.09, -0.101, 10.883]], "sites_fractional": [["Hf", 0.8795, 0.1275, 0.0497], ["O", 0.8251, 0.9806, 0.9482], ["O", 0.6654, 0.409, 0.9349], ["Hf", 0.9806, 0.1988, 0.3197], ["O", 0.8732, 0.3351, 0.3549], ["O", 0.3767, 0.2061, 0.384], ["O", 0.9005, 0.4995, 0.8208], ["Ti", 0.1543, 0.3525, 0.1351], ["O", 0.6651, 0.9232, 0.3541], ["O", 0.9855, 0.6008, 0.3671], ["O", 0.4463, 0.2668, 0.0401], ["O", 0.9905, 0.4166, 0.6035], ["O", 0.0452, 0.9477, 0.484], ["O", 0.2452, 0.8731, 0.0358], ["Ti", 0.535, 0.2567, 0.4256], ["Hf", 0.0941, 0.1957, 0.8716], ["Ti", 0.2425, 0.3291, 0.4028], ["O", 0.1336, 0.1916, 0.4311], ["Hf", 0.1876, 0.6901, 0.0493], ["Ti", 0.3684, 0.533, 0.2012], ["O", 0.2057, 0.5237, 0.1262], ["Hf", 0.1033, 0.0887, 0.5842], ["Ti", 0.3565, 0.8831, 0.5845], ["O", 0.8284, 0.7688, 0.1113], ["O", 0.0069, 0.0515, 0.7453], ["O", 0.8509, 0.0844, 0.2352], ["O", 0.9185, 0.1548, 0.5105], ["Ti", 0.0017, 0.4582, 0.4307], ["N", 0.3144, 0.7429, 0.6634], ["O", 0.5225, 0.1848, 0.8096], ["O", 0.756, 0.3032, 0.6598], ["O", 0.6012, 0.405, 0.3846], ["Ti", 0.6865, 0.6766, 0.7255], ["Ti", 0.3825, 0.2098, 0.2047], ["O", 0.7331, 0.0992, 0.7545], ["Ti", 0.6122, 0.2995, 0.0938], ["O", 0.2947, 0.3297, 0.5624], ["N", 0.3174, 0.3689, 0.2398], ["O", 0.0908, 0.3643, 0.3097], ["Ti", 0.4097, 0.1351, 0.9351], ["Hf", 0.845, 0.4182, 0.9807], ["O", 0.9078, 0.7954, 0.371], ["Hf", 0.6668, 0.0618, 0.233], ["Ti", 0.0744, 0.8533, 0.3559], ["Ti", 0.1682, 0.4012, 0.6347], ["Ti", 0.8279, 0.6756, 0.4575], ["O", 0.4274, 0.9031, 0.2564], ["Ti", 0.7725, 0.1465, 0.5778], ["N", 0.2256, 0.7856, 0.4297], ["O", 0.5157, 0.9687, 0.6343], ["Ti", 0.6325, 0.89, 0.5049], ["Ti", 0.1836, 0.0221, 0.1001], ["Ti", 0.8314, 0.4548, 0.6573], ["Ti", 0.3725, 0.7654, 0.3368], ["O", 0.6203, 0.942, 0.1026], ["O", 0.669, 0.5041, 0.7025], ["O", 0.3685, 0.0588, 0.0974], ["O", 0.4772, 0.9773, 0.9054], ["O", 0.1101, 0.9778, 0.2441], ["O", 0.9046, 0.796, 0.821], ["O", 0.0697, 0.7415, 0.1856], ["O", 0.6596, 0.1484, 0.4536], ["O", 0.226, 0.531, 0.7162], ["N", 0.5549, 0.2095, 0.2435], ["O", 0.7734, 0.9664, 0.5832], ["O", 0.74, 0.4063, 0.1575], ["O", 0.9292, 0.5399, 0.0926], ["O", 0.3446, 0.7108, 0.1624], ["Ti", 0.5732, 0.3516, 0.7397], ["O", 0.4605, 0.4551, 0.809], ["O", 0.9172, 0.2586, 0.9191], ["O", 0.0906, 0.6644, 0.9004], ["O", 0.8452, 0.642, 0.6488], ["O", 0.2605, 0.1284, 0.8861], ["O", 0.7168, 0.6509, 0.8944], ["O", 0.6863, 0.7374, 0.5397], ["O", 0.1494, 0.3394, 0.9702], ["O", 0.8176, 0.4982, 0.4859], ["O", 0.064, 0.6954, 0.6344], ["O", 0.9876, 0.2598, 0.1425], ["O", 0.47, 0.8242, 0.4685], ["O", 0.1213, 0.2471, 0.7002], ["O", 0.7651, 0.6145, 0.3055], ["Hf", 0.5509, 0.5676, 0.9428], ["Ti", 0.9812, 0.6618, 0.7815], ["O", 0.3456, 0.6439, 0.9288], ["O", 0.2564, 0.0075, 0.6056], ["O", 0.0559, 0.0614, 0.0043], ["N", 0.171, 0.4909, 0.4798], ["Ti", 0.7459, 0.4444, 0.3244], ["O", 0.4038, 0.6007, 0.3501], ["Ti", 0.363, 0.6165, 0.7697], ["Hf", 0.434, 0.8719, 0.0794], ["Ti", 0.1982, 0.6576, 0.5568], ["Hf", 0.7172, 0.8251, 0.9894], ["N", 0.7044, 0.1762, 0.0612], ["O", 0.5004, 0.5041, 0.106], ["O", 0.6777, 0.8655, 0.7972], ["O", 0.5236, 0.3067, 0.5949], ["Hf", 0.8534, 0.9565, 0.7629], ["O", 0.2061, 0.1866, 0.1645], ["O", 0.5502, 0.7416, 0.0181], ["Ti", 0.5838, 0.0186, 0.7774], ["Ti", 0.9153, 0.6697, 0.1978], ["O", 0.5258, 0.6696, 0.7611]]}, "run_times": ["r²SCAN and HSE06 on the channel's crystal in our DFT code (8 atoms): 85 s on 16 vCPUs (Intel Xeon).", "melt and quench of the insulator on the channel with PET-MAD, 10 runs (233 atoms): 1,089 to 1,307 s each on 16 vCPUs (AMD EPYC).", "r²SCAN relaxation of the stack in our DFT code, 10 runs (233 atoms): 223 to 897 s each on 16 vCPUs (AMD EPYC, Intel Xeon).", "melt, quench and vibrations of the glass with PET-MAD, on its energy's gradient, 6 runs (105 atoms): 2,500 to 2,729 s each on 4 vCPUs (Intel Xeon).", "r²SCAN relaxation of the glass in our DFT code, 6 runs (105 atoms): 163 to 326 s each on 16 vCPUs (AMD EPYC).", "levels of the glass in our DFT code, once with HSE06 and twice with dielectric-dependent PBE0, 6 runs (105 atoms): 352 to 493 s each on 16 vCPUs (AMD EPYC)."]}